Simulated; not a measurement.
{"formula": "Mg2FeGa3", "space_group": "Cmcm", "property": "electric field gradients and quadrupole couplings", "method": {"name": "r²SCAN", "program": "dft", "known_error": "In our tests on 74 crystals, none a known magnet or with a U, 83 quadrupole couplings lay typically 10% from the measured ones, but small ones can be far off, and in four salts with nearly degenerate d orbitals Fe's Mössbauer splittings were mostly 1.6 to 3 times too large."}, "notes": ["The gradients are for atoms at rest. Vzz is the tensor's principal value of largest size. A coupling is the size of eQVzz/h, for the isotope's tabulated quadrupole moment Q (Stone, IAEA, INDC(NDS)-0833, 2021). A site's number counts its element's sites in the structure's order.", "The gradients are those of the magnetic state, whose order, uneven filling of the orbitals or slight distortion can give a site a gradient or an asymmetry that the structure's symmetry forbids. Where it makes a site's atoms differ, the largest is given. An NQR line leaves out the hyperfine field of that order, which would split it.", "The remaining notes are on the crystal's structure and ground state.", "r²SCAN puts the magnetic metals Cr, Fe and Co too low in energy beside many of their compounds, so one that has been made can seem unstable, most of all where that element is among its competing phases.", "r²SCAN can give a metal moments that are too large, or that the real one lacks, and can choose the wrong order."], "caution": "Some of these results are doubtful; see the notes after them.", "values": {"sites": {"Mg": {"Vzz_1e21_V_per_m2": -0.42, "asymmetry": 0.8, "isotope": "25Mg", "quadrupole_coupling_size_MHz": 2.01, "highest_NQR_line_MHz": 0.551}, "Fe": {"Vzz_1e21_V_per_m2": -1.26, "asymmetry": 0.21}, "Ga1": {"Vzz_1e21_V_per_m2": -9.59, "asymmetry": 0.27, "Vzz_axis": "towards a neighbouring Fe", "isotope": "69Ga", "quadrupole_coupling_size_MHz": 39.6, "highest_NQR_line_MHz": 20.1}, "Ga2": {"Vzz_1e21_V_per_m2": -8.22, "asymmetry": 0.03, "Vzz_axis": "towards a neighbouring Fe", "isotope": "69Ga", "quadrupole_coupling_size_MHz": 34.0, "highest_NQR_line_MHz": 17.0}}}, "structure": {"cell": {"a": 5.392, "b": 8.579, "c": 8.435}, "sites": [["Mg", "8f", 0, 0.3263, 0.0659], ["Fe", "4c", 0, 0.8412, 0.25], ["Ga", "4a", 0, 0, 0], ["Ga", "8g", 0.2356, 0.5903, 0.25]], "relaxed_in": "r²SCAN", "starting_structure": "a calculated one, made by putting other elements into a structure from the Materials Project or the Crystallography Open Database and relaxing it with the learned potential PET-OMat"}, "ground_state": {"method": "r²SCAN", "program": "dft", "energy_above_hull_meV_per_atom": 9, "magnetic_order": "ferromagnetic"}, "notes_on_the_results": {"notes": ["By Löwdin's projections, Ga1's p orbital along the axis of Vzz holds 1.09 electrons, and the two across it 0.86 each on average; Ga2's p orbital along the axis of Vzz holds 1.06 electrons, and the two across it 0.87 each on average. These counts move charge from anions to cations, so they compare only between sites with like neighbours, and to about 0.03 electron. In our tests such counts followed large changes of a gradient, but not always those of about 10%.", "At Mg and Fe, a coarser mesh of k-points may change the gradient by up to a quarter, or by 0.04 × 10²¹ V/m² where it is small."]}, "run_times": {"this_property": ["r²SCAN single point with electric field gradients, 2 runs (12 atoms, spin-polarised): 31 s (500 k-points) and 73 s (960 k-points) on 16 vCPUs (AMD EPYC).", "r²SCAN single point (12 atoms, 500 k-points, spin-polarised): 39 s on 16 vCPUs (AMD EPYC).", "Together these used 38 vCPU-minutes."]}}